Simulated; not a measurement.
{"formula": "CaIr2Al9", "space_group": "P6/mmm", "property": "plasma frequency and Fermi velocity", "method": {"name": "r²SCAN", "program": "The DFT code and BoltzTraP2 26.3.1", "known_error": "In our tests on 28 metals, its plasma frequencies missed the measured ones by 13% in the median and were mostly too high, most of all in the magnets Fe and FeSn, at 1.7 and 2.6 times the measured."}, "notes": ["BoltzTraP2 interpolated the bands from 90 irreducible k-points. The sums over the Fermi surface are at 300 K, without spin–orbit coupling. The plasma frequency is Drude's, unscreened. All electrons are taken to have one mean free path λ, which isn't calculated. Correlations that make electrons heavier are left out."], "structure": {"cell": {"a": 8.121, "c": 3.936}, "sites": [["Ca", "1a", 0, 0, 0], ["Ir", "2c", "1/3", "2/3", 0], ["Al", "3f", 0.5, 0, 0], ["Al", "6m", 0.2093, 0.4186, 0.5]], "relaxed_in": "r²SCAN", "starting_structure": "a calculated one from the Alexandria database"}, "values": {"plasma_frequency_eV": 3.55, "rms_fermi_velocity_1e5_m_per_s": 7.96, "resistivity_times_mean_free_path_1e-16_ohm_m2": 32.3, "lowest_plasma_frequency_eV": 3.33, "highest_plasma_frequency_eV": 3.96, "resistivity_times_mean_free_path_along_best_axis_1e-16_ohm_m2": 28.0, "resistivity_times_mean_free_path_along_worst_axis_1e-16_ohm_m2": 35.0}, "ground_state": {"method": "r²SCAN", "program": "dft", "energy_above_hull_meV_per_atom": 62, "magnetic_order": "none"}, "notes_on_the_results": {"notes": ["The plasma frequency is 3.33 eV in the ab plane and 3.96 along c, with a root mean square of 3.55. On their own k-mesh, these sums have 0.14 states per eV and atom at the Fermi level.", "The resistivity times λ is 35.0 × 10⁻¹⁶ Ω m² in the ab plane and 28.0 along c, with a harmonic mean of 32.3."]}, "run_times": {"this_property": ["r²SCAN single point with band energies (12 atoms, 250 k-points, bands at 49 k-points): 16 s on 4 vCPUs (Intel Xeon).", "r²SCAN single point with band energies, 2 runs (12 atoms, 250 k-points): 11 s (bands at 90 k-points) and 16 s (bands at 320 k-points) on 16 vCPUs (Intel Xeon).", "BoltzTraP2, band interpolation and Boltzmann transport, 2 runs (12 atoms, 4 bands): 9 s (49 irreducible k-points) and 9 s (90 irreducible k-points) on 4 vCPUs (AMD EPYC).", "Together these used 9.5 vCPU-minutes."]}}